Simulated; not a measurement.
{"series": "Wet etching of Si(CH₂SiH₃)(OH)₂–CH₂SiH₃, with 3 further water molecules", "what_changes": "the etchant", "about": "These values are gathered from the members' own records, and the series may have further members that aren't given here. A pair of members is compared in the methods that have both. The methods disagree on it if two put it in opposite orders, each by more than any stated margin, and it's otherwise too close to tell if one is within that margin. Signs are counted likewise. A percentage is null where the mean size is within the margin. Agreement between methods doesn't show that they're right.", "quantities": [{"quantity": "the free-energy barrier at 25 °C, in kJ/mol, as the largest rise from the separate reactants, their complex or an intermediate", "methods_and_checks": ["Each cluster is a free molecule, whose name gives the bond that breaks after a dash, or as atoms 1 and 2 of its SMILES, and one step's rate isn't a film's etch rate. The functionals' values are def2-TZVPD single points by PySCF 2.15.1, in SMD water unless another continuum is named, on B3LYP-D4's structures, which a learned potential proposed, and with B3LYP-D4's vibrations. Any CCSD(T) is Psi4 1.11's DLPNO, with MP2's correction to the basis limit and ωB97M-V's solvation. The separate reactants are the cluster alone, and the etchant with its waters, each at 1 mol/L but for water, which is pure. Every method's barrier is along the path whose top is the lowest found by ωB97M-V, though it may start from a minimum beside that path, and every method's highest free energy is on that same path, which needn't be the lowest by the other methods. These calculations missed their check against measurements. ωB97M-V's barriers are 13 kJ/mol (17%) off on average for molecules in water, and order 49 of 53 clearly different pairs rightly, but its differences are about as far off as the measured ones are large. Against films' etch rates it's 27 kJ/mol (30%) off for Si, Ge and their compounds, and 44 (54%) too low for metals' oxides. It orders only 24 of 35 clear pairs of films rightly, and wrongly makes nitride faster than silica in dilute HF, and Ge slower than Si in H₂O₂.", {"for": ["OH⁻", "H₃O⁺ (hydrolysis)", "water, helped by H₂PO₄⁻"], "about": "Water's own path also runs in such a bath, so a barrier above water's doesn't mean that this etchant slows the step."}, {"for": ["H₃O⁺ (hydrolysis)"], "about": "H₃O⁺ has to stay beside the bond, and one of its own few waters attacks, so its barrier is probably higher than in a bath. "}], "members": [{"member": "water", "note": "Direct.", "ωB97M-V": 189.2, "PBE0-D3(BJ)": 181.7, "r²SCAN-D4": 172.7, "LC-ωPBE-D3(BJ)": 199.6, "CCSD(T)": 199.4, "ωB97M-V in C-PCM": 193.8}, {"member": "OH⁻", "note": "Associative.", "ωB97M-V": 110.8, "PBE0-D3(BJ)": 117.7, "r²SCAN-D4": 114.4, "LC-ωPBE-D3(BJ)": 127.3, "CCSD(T)": 113.2, "ωB97M-V in C-PCM": 99.3}, {"member": "H₃O⁺ (hydrolysis)", "note": "Direct. Its record lists a doubt.", "PBE0-D3(BJ)": 152.9, "r²SCAN-D4": 148.1, "LC-ωPBE-D3(BJ)": 160.7, "CCSD(T)": 164.7, "ωB97M-V in C-PCM": 153.7}, {"member": "HF", "note": "Dissociative.", "ωB97M-V": 147.9, "PBE0-D3(BJ)": 143.3, "r²SCAN-D4": 133.2, "LC-ωPBE-D3(BJ)": 147.6, "ωB97M-V in C-PCM": 154.8}, {"member": "F⁻", "note": "Associative.", "ωB97M-V": 141.9, "PBE0-D3(BJ)": 143.3, "r²SCAN-D4": 134.3, "LC-ωPBE-D3(BJ)": 162.4, "ωB97M-V in C-PCM": 133.0}, {"member": "HF₂⁻", "note": "Associative.", "ωB97M-V": 157.9, "PBE0-D3(BJ)": 154.9, "r²SCAN-D4": 141.9, "LC-ωPBE-D3(BJ)": 177.7, "ωB97M-V in C-PCM": 149.8}, {"member": "water, helped by H₂PO₄⁻", "note": "Dissociative.", "ωB97M-V": 156.8, "PBE0-D3(BJ)": 141.1, "r²SCAN-D4": 133.5, "LC-ωPBE-D3(BJ)": 150.8, "ωB97M-V in C-PCM": 159.1}]}, {"quantity": "the path's highest free energy above the separate reactants at 25 °C, in kJ/mol", "methods_and_checks": ["Each cluster is a free molecule, whose name gives the bond that breaks after a dash, or as atoms 1 and 2 of its SMILES, and one step's rate isn't a film's etch rate. The functionals' values are def2-TZVPD single points by PySCF 2.15.1, in SMD water unless another continuum is named, on B3LYP-D4's structures, which a learned potential proposed, and with B3LYP-D4's vibrations. Any CCSD(T) is Psi4 1.11's DLPNO, with MP2's correction to the basis limit and ωB97M-V's solvation. The separate reactants are the cluster alone, and the etchant with its waters, each at 1 mol/L but for water, which is pure. Every method's barrier is along the path whose top is the lowest found by ωB97M-V, though it may start from a minimum beside that path, and every method's highest free energy is on that same path, which needn't be the lowest by the other methods. These calculations missed their check against measurements. ωB97M-V's barriers are 13 kJ/mol (17%) off on average for molecules in water, and order 49 of 53 clearly different pairs rightly, but its differences are about as far off as the measured ones are large. Against films' etch rates it's 27 kJ/mol (30%) off for Si, Ge and their compounds, and 44 (54%) too low for metals' oxides. It orders only 24 of 35 clear pairs of films rightly, and wrongly makes nitride faster than silica in dilute HF, and Ge slower than Si in H₂O₂.", {"for": ["OH⁻", "H₃O⁺ (hydrolysis)", "water, helped by H₂PO₄⁻"], "about": "Water's own path also runs in such a bath, so a barrier above water's doesn't mean that this etchant slows the step."}, {"for": ["H₃O⁺ (hydrolysis)"], "about": "H₃O⁺ has to stay beside the bond, and one of its own few waters attacks, so its barrier is probably higher than in a bath. "}], "members": [{"member": "water", "ωB97M-V": 189.2, "PBE0-D3(BJ)": 181.7, "r²SCAN-D4": 172.7, "LC-ωPBE-D3(BJ)": 199.6, "CCSD(T)": 199.4, "ωB97M-V in C-PCM": 193.8}, {"member": "OH⁻", "ωB97M-V": 101.9, "PBE0-D3(BJ)": 106.6, "r²SCAN-D4": 101.0, "LC-ωPBE-D3(BJ)": 121.1, "CCSD(T)": 104.1, "ωB97M-V in C-PCM": 91.5}, {"member": "H₃O⁺ (hydrolysis)", "PBE0-D3(BJ)": 152.9, "r²SCAN-D4": 148.1, "LC-ωPBE-D3(BJ)": 160.7, "CCSD(T)": 164.7, "ωB97M-V in C-PCM": 153.7}, {"member": "HF", "ωB97M-V": 147.9, "PBE0-D3(BJ)": 143.3, "r²SCAN-D4": 133.2, "LC-ωPBE-D3(BJ)": 147.6, "ωB97M-V in C-PCM": 154.8}, {"member": "F⁻", "ωB97M-V": 141.9, "PBE0-D3(BJ)": 143.3, "r²SCAN-D4": 134.3, "LC-ωPBE-D3(BJ)": 162.4, "ωB97M-V in C-PCM": 133.0}, {"member": "HF₂⁻", "ωB97M-V": 157.9, "PBE0-D3(BJ)": 154.9, "r²SCAN-D4": 141.9, "LC-ωPBE-D3(BJ)": 177.7, "ωB97M-V in C-PCM": 149.8}, {"member": "water, helped by H₂PO₄⁻", "ωB97M-V": 156.8, "PBE0-D3(BJ)": 141.1, "r²SCAN-D4": 133.5, "LC-ωPBE-D3(BJ)": 150.8, "ωB97M-V in C-PCM": 159.1}]}, {"quantity": "the free energy of the whole reaction with the neutral reagent, between separate molecules with no explicit water at 25 °C, in kJ/mol", "methods_and_checks": ["Each cluster is a free molecule, whose name gives the bond that breaks after a dash, or as atoms 1 and 2 of its SMILES, and one step's rate isn't a film's etch rate. The functionals' values are def2-TZVPD single points by PySCF 2.15.1, in SMD water unless another continuum is named, on B3LYP-D4's structures, which a learned potential proposed, and with B3LYP-D4's vibrations. Any CCSD(T) is Psi4 1.11's DLPNO, with MP2's correction to the basis limit and ωB97M-V's solvation. The separate reactants are the cluster alone, and the etchant with its waters, each at 1 mol/L but for water, which is pure.", "Against eight measured equilibria, ωB97M-V's net reactions are 28 kJ/mol (109%) too favourable for the four in which HF replaces a borate's OH, and 6 (47%) off on average for the rest.", {"for": ["HF"], "about": "Against the NBS tables (Wagman et al., J. Phys. Chem. Ref. Data 11, Suppl. 2, 1982), ωB97M-V in SMD hydrates a lone HF 14 kJ/mol (43%) too weakly, and a water 4 kJ/mol (16%) too strongly, which by itself makes the side with HF too high."}], "members": [{"member": "water", "ωB97M-V": -98.0, "PBE0-D3(BJ)": -90.9, "r²SCAN-D4": -101.5, "LC-ωPBE-D3(BJ)": -90.5, "CCSD(T)": -97.0, "ωB97M-V in C-PCM": -104.5}, {"member": "HF", "ωB97M-V": -137.1, "PBE0-D3(BJ)": -128.5, "r²SCAN-D4": -142.6, "LC-ωPBE-D3(BJ)": -128.8, "CCSD(T)": -136.2, "ωB97M-V in C-PCM": -141.2}], "agreement": {"margin": 4.0, "all methods": {"on_each_member's_sign": {"agree": 2, "disagree": 0}, "on_each_pair's_order": {"agree": 1, "disagree": 0}}, "PBE0-D3(BJ) against ωB97M-V": {"on_each_member's_sign": {"agree": 2, "disagree": 0}, "on_each_pair's_order": {"agree": 1, "disagree": 0}, "mean_difference": 7.85, "mean_absolute_difference_as_percent_of_the_mean_size": 6.7, "mean_absolute_difference_in_changes_between_members_as_percent_of_their_mean_size": 3.8}, "r²SCAN-D4 against ωB97M-V": {"on_each_member's_sign": {"agree": 2, "disagree": 0}, "on_each_pair's_order": {"agree": 1, "disagree": 0}, "mean_difference": -4.5, "mean_absolute_difference_as_percent_of_the_mean_size": 3.8, "mean_absolute_difference_in_changes_between_members_as_percent_of_their_mean_size": 5.1}, "LC-ωPBE-D3(BJ) against ωB97M-V": {"on_each_member's_sign": {"agree": 2, "disagree": 0}, "on_each_pair's_order": {"agree": 1, "disagree": 0}, "mean_difference": 7.9, "mean_absolute_difference_as_percent_of_the_mean_size": 6.7, "mean_absolute_difference_in_changes_between_members_as_percent_of_their_mean_size": 2.0}, "CCSD(T) against ωB97M-V": {"on_each_member's_sign": {"agree": 2, "disagree": 0}, "on_each_pair's_order": {"agree": 1, "disagree": 0}, "mean_difference": 0.95, "mean_absolute_difference_as_percent_of_the_mean_size": 0.8, "mean_absolute_difference_in_changes_between_members_as_percent_of_their_mean_size": 0.3}, "ωB97M-V in C-PCM against ωB97M-V": {"on_each_member's_sign": {"agree": 2, "disagree": 0}, "on_each_pair's_order": {"agree": 1, "disagree": 0}, "mean_difference": -5.3, "mean_absolute_difference_as_percent_of_the_mean_size": 4.5, "mean_absolute_difference_in_changes_between_members_as_percent_of_their_mean_size": 6.1}}}]}